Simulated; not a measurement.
{"formula": "NbFe2", "space_group": "P6_3/mmc", "property": "vacancy", "of": {"defect": "Fe vacancy", "site": ["Fe", "2a", 0, 0, 0], "charge": 0}, "method": {"name": "r²SCAN supercell, relaxed in a fixed cell", "program": "dft", "known_error": "In 25 pure metals the vacancy's energy was 0.3 eV from the measured one on average and up to 1.1 eV off; no alloy or metallic compound was checked, and of magnetic compounds only two oxides, whose O vacancies were 0.3 and 0.9 eV too high."}, "notes": ["It is in a ferromagnetic supercell of 48 atoms that repeats every 9.3 Å.", "In the compound the chemical potential of Fe is at most its element's, and wherever it is lower, the vacancy costs less by as much.", "An element's sites are numbered in the order in which the structure lists them.", "The remaining notes are on the crystal's structure and ground state.", "r²SCAN puts the magnetic metals Cr, Fe and Co too low in energy beside many of their compounds, so one that has been made can seem unstable, most of all where that element is among its competing phases.", "r²SCAN can give a metal moments that are too large, or that the real one lacks, and can choose the wrong order."], "structure": {"cell": {"a": 4.889, "c": 7.955}, "sites": [["Nb", "4f", "1/3", "2/3", 0.0569], ["Fe", "2a", 0, 0, 0], ["Fe", "6h", 0.8311, 0.6622, 0.25]], "relaxed_in": "r²SCAN", "starting_structure": "a calculated one from the Materials Project"}, "values": {"formation_energy_with_its_atom_put_in_its_element_eV": 2.12, "the_same_with_no_atom_moved_eV": 2.51, "element_as": "ferromagnetic bcc Fe (space group Im-3m)", "change_of_net_moment_muB": -3.1}, "ground_state": {"method": "r²SCAN", "program": "dft", "energy_above_hull_meV_per_atom": 3, "magnetic_order": "ferromagnetic"}, "notes_on_the_results": {"notes": ["Of the sites that DFT relaxed, the cheapest is Fe1.", "Relaxing moves the nearest atoms: 6 Fe by 0.13 Å inwards; 6 Nb by 0.06 Å outwards.", "A learned potential (PET-OMat) gave DFT its first guesses, and found no other low minimum by pushing the atoms around this vacancy. Also relaxed: Fe2, 0.36 eV higher (its largest move is Fe's 0.14 Å). That comparison is only on the relaxation's coarser k-points."]}, "run_times": {"this_property": ["The learned potential PET-OMat, relaxations of a supercell with a vacancy (47 atoms, 2 defect positions): 44 s on 16 vCPUs (AMD EPYC).", "r²SCAN relaxation in a fixed cell, 3 runs (3×3×3 k-mesh, spin-polarised, 5 steps): from 55 s to 77 s (both of those: 47 atoms) on 16 vCPUs (AMD EPYC), summing to 3.2 min.", "r²SCAN single point, 2 runs (12 atoms, spin-polarised): 15 s (108 k-points) and 74 s (864 k-points) on 4 vCPUs (Intel Xeon 6975P-C).", "r²SCAN single point, 3 runs (47 atoms, spin-polarised): from 33 s (3×3×3 k-mesh) to 2.8 min (6×6×6 k-mesh) on 16 vCPUs (AMD EPYC), summing to 4.3 min.", "Together these used 2.3 vCPU-hours.", "Its runs, timed or not, include those on the perfect crystal, but not any shared ones behind its element's energy."]}}